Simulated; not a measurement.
{"formula": "Ta2FeNiSn2", "space_group": "I-42d", "property": "relaxed structure and formation energy", "method": {"name": "r²SCAN", "program": "dft", "known_error": "On alloys and other crystals with few anions or none in our tests, it missed measured formation enthalpies by 0.05 eV per atom and volumes by 1.5% on average. Its competing phases and elements may have used any of our builds. Put on one zero, their energies agreed within 0.13 meV per atom in nine of ten, but about one magnetic run in fifty ended in another state."}, "notes": ["A learned potential took the relaxation's first steps, and DFT finished it. No distortion of lower symmetry was looked for, except any that an order of spins or orbitals brings, so the crystal may be unstable against one.", "The values with spin–orbit coupling rest on a further run, with no atom moved. All the others leave it out.", "The hull is built from a list of measured and predicted phases of these elements, in the same method. Most of those were relaxed by a learned potential and then loosely by DFT, which in a few left the potential's cell as it was.", "In our tests the cohesive energies of 22 transition metals missed by 0.4 eV per atom on average, and a compound carries its elements' errors in proportion.", "Our list of phases has no other structure of this formula, so none was compared.", "r²SCAN puts the magnetic metals Cr, Fe and Co too low in energy beside many of their compounds, so one that has been made can seem unstable, most of all where that element is among its competing phases. In our tests, the formation energies of CoSb, Co₂P, Zr₂Co, HfCo₂, FeGe, FeSi and Cr₃Si lay about 0.1 to 0.2 eV per atom above measured ones, but those of Pt's alloys with Cr or Fe (CrPt₃, FePt, FePt₃ and Fe₃Pt) lay about as far below.", "In an intermetallic compound, boride, carbide or silicide of a transition metal, the gap in r²SCAN can be too wide as well as too narrow."], "caution": "Some of these results are doubtful; see the notes after them.", "values": {"formation_energy_eV_per_atom": -0.162, "energy_above_hull_meV_per_atom": 0, "cohesive_energy_eV_per_atom": 5.45, "band_gap_eV": 0.63, "gap_is_direct": false, "least_direct_gap_eV": 1.08, "density_g_per_cm3": 11.3, "volume_Å3_per_atom": 17.49, "magnetic_order": "none", "formation_energy_with_spin_orbit_eV_per_atom": -0.159, "band_gap_with_spin_orbit_eV": 0.62, "least_direct_gap_with_spin_orbit_eV": 1.06, "dimensions_of_bonding": 3, "is_polar": false, "nearest_neighbours_Å": {"Ta–Fe": 2.54, "Ni–Sn": 2.56}, "neighbours": {"Ta": "2 Fe at 2.54 Å, 2 Ni at 2.61 Å and 6 Sn (1 at 2.93, 4 at 2.97 and 1 at 3.02 Å)", "Fe": "4 Ta at 2.54 Å and 4 Sn at 2.58 Å", "Ni": "4 Sn at 2.56 Å and 4 Ta at 2.61 Å", "Sn": "2 Ni at 2.56 Å, 2 Fe at 2.58 Å and 6 Ta (1 at 2.93, 4 at 2.97 and 1 at 3.02 Å)"}, "lowest_mixture_of_other_formulas": [{"formula": "Ta4Ni5Sn5", "space_group": "I-4", "share_of_atoms": 0.467, "formation_energy_eV_per_atom": -0.241, "structure_is_from": "OQMD"}, {"formula": "Ta6Fe7", "space_group": "R-3m", "share_of_atoms": 0.309, "formation_energy_eV_per_atom": -0.094, "structure_is_from": "the Materials Project"}, {"formula": "Sn", "share_of_atoms": 0.153}, {"formula": "Ta13Sn3", "space_group": "Pmmm", "share_of_atoms": 0.07, "formation_energy_eV_per_atom": -0.091, "structure_is_from": "our own calculations"}], "energy_above_that_mixture_meV_per_atom": -14}, "structure": {"cell": {"a": 5.945, "c": 11.874}, "sites": [["Ta", "8d", 0.2392, 0.25, 0.125], ["Fe", "4a", 0, 0, 0], ["Ni", "4b", 0, 0, 0.5], ["Sn", "8d", 0.7466, 0.25, 0.125]], "relaxed_in": "r²SCAN", "before_relaxation": {"source": "a calculated one from the Open Quantum Materials Database", "space_group": "I-42d", "cell": {"a": 5.978, "c": 11.942}, "sites": [["Ta", "8d", 0.2399, 0.25, 0.125], ["Fe", "4a", 0, 0, 0], ["Ni", "4b", 0, 0, 0.5], ["Sn", "8d", 0.7474, 0.25, 0.125]]}}, "notes_on_the_results": {"notes": ["With a gap as narrow as this crystal's, r²SCAN can put the wrong valley lowest, as it does in Ge.", "The formation energy is relative to bcc Ta, ferromagnetic bcc Fe, ferromagnetic fcc Ni and grey Sn.", "The relaxed crystal is itself among the listed phases, one from OQMD.", "No moments survive from a start with parallel spins.", "The band gap is indirect, from the zone-boundary point k = (0.5, 0.5, 0) to a point near k = (0, 0, 0.78). The least direct gap lies at Γ. Here k is in the reciprocal axes of the conventional cell."]}, "run_times": {"relaxation_and_ground_state": ["The learned potential PET-OMat, first guess at the structure, which DFT may not use (12 atoms): 12 s on 4 vCPUs (AMD EPYC).", "r²SCAN single point, 4 runs (12 atoms): from 12 s (75 k-points) to 27 s (75 k-points, spin-polarised) on 4 vCPUs (AMD EPYC), summing to 82 s.", "r²SCAN relaxation (12 atoms, 5×5×5 k-mesh, 5 steps): 25 s on 4 vCPUs (AMD EPYC).", "r²SCAN single point with band energies, 3 runs (12 atoms, 147 k-points): from 18 s (bands at 6 k-points) to 42 s (bands at 71 k-points) on 4 vCPUs (AMD EPYC), summing to 83 s.", "r²SCAN+SOC single point with band energies (12 atoms, 75 k-points, bands at 10 k-points): 16 s on 16 vCPUs (AMD EPYC).", "Together these used 18 vCPU-minutes."]}}